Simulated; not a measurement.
{"material": "amorphous Si₉₅Sr₅ oxynitride with 93% N", "family": "silicate glasses and oxynitrides", "design": {"base": "Si", "second": "Sr", "second_percent": 5, "third": null, "third_percent": 0, "fourth": null, "fourth_percent": 0, "nitrogen": 93}, "nominal_atomic_percent": {"N": 53.1, "O": 4.0, "Si": 40.75, "Sr": 2.14}, "method": "The learned potential PET-MAD-S 1.6 cooled 6 melts of about 98 atoms (starting temperature 3500 to 4300 K) at 78 to 95 K/ps, with its pressure corrected to DFT's, to 45% of their starting temperature, and then to 300 K in a few ps. r²SCAN+rVV10 then relaxed each glass's atoms and volume at 0 K. Springs kept the hot anions from pairing. So fast a quench leaves more disorder than a real glass has, and the composition may really crystallise or unmix. VASP then calculated the cells in r²SCAN+rVV10 at one k-point, without spin. A learned potential proposes how the ions follow a strain or a field, and directions in which it slides are pinned. That can leave one cell's modulus a fifth too high. The moduli are Voigt's averages, an upper bound. Neighbours are counted within 1.32 times the cation's usual distance to its three nearest anions, and their means are over the cations. The mean bond length averages each kind of bond's median. The formation energy is from the elements' crystals and molecules, with no correction. The electrons' responses are plain r²SCAN's. The spectrum is of independent electrons on a finer mesh, with the empty bands raised by HSE06's shift. Tauc's line is fitted where α is 30,000 to 200,000 per cm, and no gap is given where it ends well below the cells' lowest transitions. The index is at 633 nm, from ε∞ in a finite field, with that spectrum's dispersion.", "check_against_measurements": {"summary": "Against measurements on dense films and bulk glasses of oxides and oxynitrides, this method's mean error, and its root-mean-square error in a change, were: density 1% low and 5% (45 cases); Young's modulus 18% low and 21% (29 cases); index 1% high and 3% (34 cases); dielectric constant κ 3% low and 37% (76 cases); Tauc gap 13% low and 23% (31 cases, and 1 with no value). Over amorphous materials of all sorts, they were 1% high and 2% for 50 bond lengths, and 1% high and 13% for 53 coordination numbers. No formation energy or thermal conductivity was compared.", "properties": {"density": {"bar": "met", "least_change_taken_as_resolved": "12%"}, "Young's modulus": {"bar": "missed, with an error in a change of 21% (23% among films), against a bar of 11% and 64% for predicting no change", "least_change_taken_as_resolved": "26%"}, "refractive index": {"bar": "missed, with an error in a change of 4.1% among films, against a bar of 3.5% and 19% for predicting no change", "least_change_taken_as_resolved": "7%"}, "dielectric constant κ": {"bar": "missed, with an error in a change of 37% (45% among films), against a bar of 15% and 90% for predicting no change", "least_change_taken_as_resolved": "45%"}, "Tauc gap": {"bar": "missed, with an error in a change of 23%, against a bar of 9% and 39% for predicting no change", "least_change_taken_as_resolved": "26%"}, "mean bond length": {"bar": "missed, with an error in a change of 2.7% among films, against a bar of 2% and 22% for predicting no change", "least_change_taken_as_resolved": "4%"}, "mean coordination number": {"bar": "missed, with an error in a change of 13% (15% among films), against a bar of 10% and 69% for predicting no change", "least_change_taken_as_resolved": "17%"}}}, "density_g_per_cm3": {"mean": 3.096, "standard_error": 0.031, "cells": 6}, "youngs_modulus_gpa": {"mean": 232.386, "standard_error": 5.684, "cells": 6}, "refractive_index": {"mean": 2.001, "standard_error": 0.017, "cells": 4}, "static_dielectric_constant": {"mean": 8.548, "standard_error": 0.235, "cells": 4}, "tauc_gap_ev": {"mean": 4.47, "standard_error": 0.099, "cells": 4}, "mean_coordination": {"mean": 4.143, "standard_error": 0.025, "cells": 6}, "mean_bond_length_angstrom": {"mean": 1.816, "standard_error": 0.005, "cells": 6}, "formation_energy_ev_per_atom": {"mean": -1.217, "standard_error": 0.005, "cells": 6}, "neighbours": {"N": {"Si": {"number": 2.917, "median_distance_angstrom": 1.74}, "Sr": {"number": 0.231, "median_distance_angstrom": 2.761}}, "O": {"Si": {"number": 2.125, "median_distance_angstrom": 1.664}, "Sr": {"number": 0.458, "median_distance_angstrom": 2.643}}, "Si": {"N": {"number": 3.792, "median_distance_angstrom": 1.74}, "O": {"number": 0.212, "median_distance_angstrom": 1.664}}, "Sr": {"N": {"number": 6.0, "median_distance_angstrom": 2.761}, "O": {"number": 0.917, "median_distance_angstrom": 2.643}}}, "spectrum": {"note": "Near and below the gap it includes the defect states that so fast a quench leaves.", "photon_energy_ev": [3.5, 4.0, 4.5, 5.0, 5.5, 6.0, 6.5, 7.0, 7.5], "epsilon_2": [0.0, 0.008, 0.072, 0.203, 0.445, 0.808, 1.351, 2.028, 2.643]}, "notes_on_the_results": {"remarks": ["HSE06's highest filled and lowest empty levels at Γ, which may be a defect's, lie 3.95, 3.94, 4.01, 4.20 eV apart in the cells. It puts the six levels on each side of the gap 0.90 eV further apart, on average, than r²SCAN does.", "Tauc's line is fitted to the cells' mean r²SCAN spectrum of independent electrons, raised by that much, where α is 30,000 to 200,000 cm⁻¹. α first reaches 10,000 cm⁻¹ at 4.65 eV and 100,000 cm⁻¹ at 6.00 eV.", "The cells' own indices are 2.029, 2.022, 1.996, 1.955, and those cells' mean density is 3.101 g/cm³."]}, "run_times": ["melt and quench on the learned potential PET-MAD-S 1.6 (with VASP's single points, to correct its pressure), 6 runs (98 atoms): 2,692 to 8,216 s each on 4 vCPUs (AMD EPYC, Intel Xeon).", "r²SCAN+rVV10 relaxation in VASP, 6 runs (98 atoms): 222 to 566 s each on 16 vCPUs (AMD EPYC, Intel Xeon).", "r²SCAN response to a field in VASP, 4 runs (98 atoms): 656 to 1,564 s each on 16 vCPUs (AMD EPYC).", "r²SCAN+rVV10 force constants in VASP, 4 runs (98 atoms): 311 to 652 s each on 16 vCPUs (AMD EPYC).", "r²SCAN+rVV10 elastic constants in VASP, 6 runs (98 atoms): 476 to 737 s each on 16 vCPUs (AMD EPYC, Intel Xeon).", "HSE06 levels in VASP, 4 runs (98 atoms): 78 to 197 s each on 16 vCPUs (AMD EPYC, Intel Xeon).", "r²SCAN optical spectrum in VASP, 4 runs (98 atoms): 295 to 395 s each on 16 vCPUs (AMD EPYC, Intel Xeon)."]}